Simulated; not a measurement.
{"material": "amorphous SnO₂", "defect": "interstitial Li", "method": "These results are calculated by density functional theory, in the hybrid HSE06 unless a key names another functional. The film is modelled by 6 periodic cells, with no surface, which were chosen from 8 for a low energy and a wide gap. First the learned potential PET-MAD-S 1.6 quenched them from the melt at about 60 K/ps, with springs to keep hot anions from pairing. r²SCAN then aged each by keeping whichever of over 100 local disturbances lowered it, and r²SCAN+rVV10 relaxed it to zero stress. Plain r²SCAN then relaxed its atoms once more. Each site is a random hollow of a cell. The film only relaxes about the defect, and isn't melted or annealed with it, so an impurity that was there during growth may be bonded otherwise. The search can move the defect by a bond or more, and to another place at each charge. Our plane-wave PAW DFT code relaxed each charge at fixed volume and spin, first in r²SCAN (500 eV) from distorted starts and from the neighbouring charges' structures, and then in HSE06 (450 eV) from the best of those, at the k-point (¼, ¼, ¼), with Γ too for the band edges. Spin–orbit coupling and zero-point motion are left out. Charged cells have Kumagai and Oba's correction, and vertical levels that of Gake et al., both in our own code, with the film's dielectric constants from perturbation theory in r²SCAN, at Γ in one to three of its cells.", "known_error": "In our tests, mostly on vacancies, H and main-group guests in oxides and nitrides, a site's thermodynamic level in HSE06 moved by 0.05 eV in VASP at the same structures (root mean square), by 0.2 in a cell four times as large, and by 0.2 with 60% more starts, which moved a mean of six sites by 0.1. Most hardly moved, and a few by 1 eV or more. Those starts moved HSE06's vertical levels by 0.4 eV, and formation energies in both HSE06 and r²SCAN by 0.2, apart from two sites in Si₃N₄. Where we compared them, HSE06's gaps of such cells lay from about 1.5 eV under measured ones (SiO₂ and AlN) to about 1 over (Nb₂O₅), so whether a level near an edge is in a real film's gap isn't settled.", "check_against_measurements": "In HSE06, eleven vertical levels in amorphous oxides were 0.9 eV from measured absorption, photoemission and detrapping energies (root mean square), which misses our bar of 0.6, though an absorption also has the attraction that these leave out. The error in a change was 1.2 eV, against 2.1 for predicting none. HSE06's thermodynamic levels in two silicate glasses failed against redox potentials in melts: under 80% of pairs were in order, and changes were worse than predicting none. A melt compensates each charge and these cells don't, and the errors follow the defect's charge, by about 1 eV for each unit.", "definitions": "A level is the Fermi level at which two relaxed charges are equal in energy, whatever barrier lies between them. A vertical level keeps the atoms of its first charge, and has no attraction between electron and hole. Each method's edges are its own highest filled and lowest empty levels of the same cell with nothing added. They can be tail states, and they and the film's own traps can lie on the miscoordinated atoms that a fast quench leaves. U is the level at which a charge gains an electron less that at which it loses one. It is given only at sites where every carrier is on or beside the defect, and the spin on the Li changes in both steps with no bond between anions made or broken, so its mean needn't be the difference of the mean levels. A carrier counts as spread if under about half of it lies in a sphere of 15 atoms' volume. So small a cell can't hold a shallow, hydrogen-like state. A state with no unpaired electron is spin-restricted. Each method has its own state of each charge, which is the lowest that it found, except that one with a spread carrier has to be 0.7 eV lower to count, and one with a carrier trapped elsewhere 0.5 eV. Charges that weren't tried can be lower, as the film itself can trap further carriers. A bond is any contact within 0.45 Å of the covalent radii's sum that no third atom bridges at over 80°. Formation energies have the Fermi level at the method's own valence edge, and exchange atoms with bcc Li. They leave out what the glass itself gained, where undoing the defect shows a gain. If the Li held all the change, its formal valence would be the charge. An atom's spin or share is that in its Voronoi cell.", "charges_tried": ["+1", "0"], "site": "1 of 6", "place_angstrom": [0.55, 10.58, 6.72], "the_host_cells_atoms_by_number_of_bonds_in_r2scan": {"O": {"2": 5, "3": 62, "4": 3}, "Sn": {"5": 4, "6": 29, "7": 2}}, "structure_before_relaxing_made_from_the_r2scan_host": {"lattice_angstrom": [[10.602, -0.053, 0.239], [-0.054, 11.12, -0.264], [0.242, -0.263, 10.924]], "positions_angstrom": {"O1": [1.65, 2.74, 5.68], "O2": [2.66, 5.49, 4.96], "O3": [7.41, 0.37, 5.89], "O4": [7.92, 1.94, 10.71], "O5": [7.89, 7.02, 9.37], "O6": [4.14, 10.23, 9.63], "O7": [2.91, 3.25, 3.35], "O8": [1.44, 6.96, 2.18], "O9": [3.65, 5.37, 1.95], "O10": [7.03, 9.07, 6.51], "O11": [3.47, 8.07, 3.47], "O12": [10.65, 2.33, 10.8], "O13": [3.92, 4.09, 7.29], "O14": [6.04, 5.16, 8.95], "O15": [4.78, 7.56, 8.81], "O16": [5.11, 10.48, 3.61], "O17": [9.92, 7.52, 5.98], "O18": [1.2, 3.6, 8.35], "O19": [5.1, 0.08, 7.73], "O20": [2.6, 2.43, 0.7], "O21": [1.76, 8.04, 5.67], "O22": [6.8, 9.24, 9.36], "O23": [4.66, 9.25, 1.39], "O24": [6.0, 4.23, 0.2], "O25": [6.29, 0.24, 0.86], "O26": [1.23, 9.69, 3.37], "O27": [10.28, 8.67, 0.26], "O28": [3.11, 0.75, 3.04], "O29": [4.24, 9.07, 6.22], "O30": [2.21, -0.26, 6.39], "O31": [0.73, 4.78, 10.64], "O32": [10.18, 0.69, 7.74], "O33": [8.98, 3.09, 8.54], "O34": [6.59, 1.6, 3.68], "O35": [6.72, 6.08, 1.84], "O36": [3.02, 1.63, 8.25], "O37": [5.17, 6.5, 6.67], "O38": [0.28, 1.32, 3.95], "O39": [4.67, 1.36, 5.63], "O40": [7.97, 6.03, 4.22], "O41": [9.54, 6.23, 1.57], "O42": [0.48, 0.4, 1.63], "O43": [7.64, 8.59, 0.93], "O44": [5.81, 3.66, 4.88], "O45": [5.17, 2.55, 1.91], "O46": [4.93, 7.05, 0.31], "O47": [6.6, 2.84, 7.31], "O48": [5.47, 1.95, 9.53], "O49": [8.61, 4.67, 10.46], "O50": [2.73, 6.84, 10.25], "O51": [7.82, 0.35, 8.64], "O52": [9.52, 8.58, 3.3], "O53": [3.47, 4.07, 9.98], "O54": [8.45, 3.22, 2.33], "O55": [2.49, 6.27, 7.48], "O56": [9.6, 10.63, 10.35], "O57": [7.67, 5.95, 6.82], "O58": [8.22, 11.07, 2.39], "O59": [10.66, 5.15, 7.08], "O60": [10.64, 6.65, 9.26], "O61": [1.75, 9.07, 8.59], "O62": [0.66, 3.79, 2.19], "O63": [6.53, 8.31, 3.24], "O64": [2.26, 9.52, 0.71], "O65": [1.62, 0.42, 9.66], "O66": [8.85, 3.56, 5.44], "O67": [9.93, 10.46, 5.32], "O68": [9.52, 8.97, 8.14], "O69": [0.2, 5.81, 4.02], "O70": [4.99, 6.31, 4.19], "Sn71": [1.95, 5.13, 3.09], "Sn72": [6.92, 5.88, 10.75], "Sn73": [9.34, 5.52, 5.63], "Sn74": [7.15, 1.9, 1.73], "Sn75": [8.64, 10.34, 6.86], "Sn76": [3.64, 7.3, 5.5], "Sn77": [6.51, 9.97, 2.09], "Sn78": [0.96, 10.14, 10.61], "Sn79": [3.13, 9.88, 2.65], "Sn80": [7.07, 3.28, 9.33], "Sn81": [10.19, 4.69, 9.04], "Sn82": [4.15, 3.81, 0.77], "Sn83": [4.93, 7.07, 2.36], "Sn84": [4.71, 2.22, 7.49], "Sn85": [6.59, 7.56, 7.84], "Sn86": [0.79, 0.98, 5.91], "Sn87": [2.92, 10.64, 7.94], "Sn88": [4.02, 8.39, 10.51], "Sn89": [3.98, 5.65, 8.75], "Sn90": [5.54, 10.44, 5.61], "Sn91": [6.33, 5.49, 5.34], "Sn92": [4.56, 2.13, 3.8], "Sn93": [0.55, 7.86, 4.03], "Sn94": [9.67, 4.19, 1.18], "Sn95": [8.71, 8.8, 10.06], "Sn96": [9.99, 10.62, 3.24], "Sn97": [6.08, -0.03, 9.67], "Sn98": [1.54, 1.96, 2.46], "Sn99": [2.0, 2.49, 9.81], "Sn100": [9.46, 1.25, 9.55], "Sn101": [8.16, 7.27, 2.6], "Sn102": [7.34, 2.36, 5.42], "Sn103": [0.69, 6.99, 0.25], "Sn104": [2.0, 4.42, 6.6], "Sn105": [0.64, 7.77, 7.4], "Li106": [0.55, 10.58, 6.72]}}, "gap_in_hse06_ev": 2.41, "gap_in_r2scan_ev": 1.31, "levels": [{"charges": "+1/0", "above_valence_edge_in_hse06_ev": null, "below_conduction_edge_in_hse06_ev": null, "notes_on_hse06": ["Here there is no value, as a carrier is spread over the cell at charge 0."]}], "states_in_hse06": [{"charge": "+1", "unpaired_electrons": 0, "lowest_of_the_charges_tried_at_fermi_levels": "throughout the gap", "formation_energy_in_r2scan_ev": -3.95, "correction_included_in_hse06_ev": 0.16, "bonds_of_the_added_Li": "O at 1.93, O at 1.96, O at 2.00, O at 2.00, O at 2.07 Å", "unpaired_electrons_tried_in_either_method": [0], "starts": {"HSE06": 1, "r²SCAN": 6}, "largest_force_ev_per_angstrom": 0.038, "relaxed_positions_of_atoms_that_moved_over_0.15_angstrom": {"O30": [1.9, -0.35, 6.58], "O36": [3.07, 1.46, 8.28], "O61": [1.81, 9.0, 8.4], "O65": [1.5, 0.32, 9.6], "Sn87": [3.16, 10.42, 7.75], "Sn105": [0.75, 7.58, 7.37], "Li106": [0.54, 10.4, 7.88]}}, {"charge": "0", "unpaired_electrons": 1, "carriers": "some spread over the cell", "bonds_of_the_added_Li": "O at 1.93, O at 1.96, O at 1.99, O at 2.00, O at 2.05 Å", "atoms_with_most_spin": [{"atom": "Sn85", "spin": 0.03, "from_the_added_atom_angstrom": 5.4, "bonds": "O at 2.06, O at 2.07, O at 2.08, O at 2.11, O at 2.17, O at 2.27 Å"}], "unpaired_electrons_tried_in_either_method": [1], "starts": {"HSE06": 2, "r²SCAN": 13}, "largest_force_ev_per_angstrom": 0.023, "relaxed_positions_of_atoms_that_moved_over_0.15_angstrom": {"O30": [1.89, -0.35, 6.59], "O36": [3.07, 1.45, 8.29], "O61": [1.81, 9.01, 8.42], "O65": [1.47, 0.33, 9.6], "Sn87": [3.16, 10.42, 7.75], "Sn105": [0.74, 7.6, 7.38], "Li106": [0.55, 10.42, 7.88]}}]}